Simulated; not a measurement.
{"formula": "Cu5AgAu4", "space_group": "P4/mmm", "property": "orbital make-up of the electronic states", "method": {"name": "r²SCAN, with Löwdin's projections of the states", "program": "our DFT code", "known_error": "In our tests on 61 crystals, our DFT code and VASP agreed within 0.05 eV on a centre and 1 point on a share nine times in ten, but another choice of orbitals often changes a share by 10 to 60% of itself, and typically moves a centre by 0.1 eV, or by 0.3 for an early metal's d and 0.7 for a metal's p."}, "notes": ["Our DFT code projects the states on free atoms' orbitals, made orthogonal by Löwdin's method, and our own script averages over energy, so counts and shares are approximate.", "A shell's centre is the mean energy of the middle 80% of its filled states, over all its element's atoms, and its marks are the means around their 10% and 90% points. Its count includes its share of the bonds, so a formally empty shell has one too.", "Energies are from the Fermi level, and states are counted down to −12 eV. A shell may have gaps between its marks, so its centre is a mean and needn't be a level. Weight in a distant band can pull a mark far out, and the centre too.", "Densities of states are of both spins, and are converged to about 5%, except beside narrow peaks and in dips. Those at the Fermi level are averaged over about 0.1 eV, so beside a steep edge they take in its tail.", "These states are calculated without spin–orbit coupling, which would split Au 5d."], "caution": "Some of these results are doubtful; see the notes after them.", "structure": {"cell": {"a": 2.853, "c": 17.821}, "sites": [["Cu", "1a", 0, 0, 0], ["Cu", "2g", 0, 0, 0.2002], ["Cu", "2g", 0, 0, 0.3998], ["Ag", "1d", 0.5, 0.5, 0.5], ["Au", "2h", 0.5, 0.5, 0.1001], ["Au", "2h", 0.5, 0.5, 0.3005]], "relaxed_in": "r²SCAN", "starting_structure": "a calculated one from the Alexandria database"}, "values": {"filled_shells": {"Cu 3d": {"electrons_per_atom": 9.8, "centre_eV": -2.54, "lower_mark_eV": -4.4, "upper_mark_eV": -1.8}, "Ag 4d": {"electrons_per_atom": 9.8, "centre_eV": -5.14, "lower_mark_eV": -6.3, "upper_mark_eV": -3.2}, "Au 5d": {"electrons_per_atom": 9.7, "centre_eV": -4.89, "lower_mark_eV": -6.6, "upper_mark_eV": -2.3}}, "states_at_the_fermi_level_per_eV_per_atom": 0.28, "mean_states_per_eV_per_atom_in_ranges_from_the_fermi_level": {"−1.5 to 0 eV": 0.31, "−0.3 to 0 eV": 0.29, "0 to 0.3 eV": 0.28, "0 to 1.5 eV": 0.26}, "shares_at_the_fermi_level_percent": {"Cu 3d": 16, "Au 5d": 14, "Ag 4d": 2, "the rest": 68}, "states_at_the_fermi_level_per_eV_per_atom_of_its_element": {"Cu 3d": 0.091, "Ag 4d": 0.046, "Au 5d": 0.096}}, "ground_state": {"method": "r²SCAN", "program": "our DFT code", "energy_above_hull_meV_per_atom": 35, "magnetic_order": "none"}, "notes_on_the_results": {"notes": ["Within 1.5 eV of the Fermi level the density of states, per eV and atom and averaged over about 0.1 eV, is highest (0.55) at the lower end of that range. Within 1.5 eV of the Fermi level it is lowest (0.24) at the upper end of that range.", "The rest of the states lies in shells that aren't named, such as most elements' outer s, or in no orbital, as between the atoms. At the Fermi level it is so large that the named shells are a poor description. Most metals' empty p shells aren't projected on, so their neighbours' counts and shares take in part of that weight."]}, "run_times": {"this_property": ["Our DFT code, r²SCAN single point with density of states (10 atoms, 432 k-points, 2,116-point k-mesh for the density of states): 23 s on 16 vCPUs (Intel Xeon)."]}}